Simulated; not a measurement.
{"formula": "Bi2CdNpO8", "space_group": "Cmmm", "property": "plasma frequency and Fermi velocity", "method": {"name": "r²SCAN", "program": "The DFT code and BoltzTraP2 26.3.1", "known_error": "In our tests on 28 metals, its plasma frequencies missed the measured ones by 13% in the median and were mostly too high, most of all in the magnets Fe and FeSn, at 1.7 and 2.6 times the measured."}, "notes": ["BoltzTraP2 interpolated the bands from 1267 irreducible k-points. The sums over the Fermi surface are at 300 K, without spin–orbit coupling. The plasma frequency is Drude's, unscreened. All electrons are taken to have one mean free path λ, which isn't calculated. Correlations that make electrons heavier are left out.", "In reality an actinide's 5f bands are much changed by spin–orbit coupling and by correlation, which are left out, so these figures are only a rough guide wherever those bands reach the Fermi level.", "These are the figures of the magnetic order that is given, and can change much with that order.", "The remaining notes are on the crystal's structure and ground state.", "A partly filled 5f shell has several states in r²SCAN, and a calculation can end in one that is up to 0.1 eV per atom above the lowest, with another gap and another ranking of the magnetic orders.", "The ground state's moments on neptunium are the spins alone, without the orbital moments that spin–orbit coupling brings. The real moments on neptunium, and their order, may be quite different, or they may vanish.", "r²SCAN can give a metal moments that are too large, or that the real one lacks, and can choose the wrong order."], "caution": "Some of these results are doubtful; see the notes after them.", "values": {"plasma_frequency_eV": 1.26, "rms_fermi_velocity_1e5_m_per_s": 2.58, "resistivity_times_mean_free_path_1e-16_ohm_m2": 93.8, "lowest_plasma_frequency_eV": 0.75, "highest_plasma_frequency_eV": 1.85, "resistivity_times_mean_free_path_along_best_axis_1e-16_ohm_m2": 49.7, "resistivity_times_mean_free_path_along_worst_axis_1e-16_ohm_m2": 196, "spin_polarisation_of_current_percent": -22}, "structure": {"cell": {"a": 7.127, "b": 7.175, "c": 6.954}, "sites": [["Bi", "4k", 0, 0, 0.2463], ["Cd", "2b", 0.5, 0, 0], ["Np", "2c", 0.5, 0, 0.5], ["O", "4g", 0.19, 0, 0], ["O", "4h", 0.1972, 0, 0.5], ["O", "8n", 0, 0.3106, 0.2822]], "relaxed_in": "r²SCAN", "starting_structure": "a calculated one from the Alexandria database"}, "ground_state": {"method": "r²SCAN", "program": "dft", "energy_above_hull_meV_per_atom": 74, "magnetic_order": "ferromagnetic", "kind_of_order_is_decided_in_this_method": false}, "notes_on_the_results": {"notes": ["The plasma frequency is 1.85 eV along c, 0.88 along a and 0.75 along b, with a root mean square of 1.26.", "The resistivity times λ is 49.7 × 10⁻¹⁶ Ω m² along c, 147 along a and 196 along b, with a harmonic mean of 93.8.", "The mean plasma frequency is 0.79 eV for the majority spin and 0.98 eV for the minority spin, which add in squares. In these sums the two spins have 0.09 and 0.05 states per eV and atom, with root-mean-square velocities of 1.99 and 3.44 × 10⁵ m/s. With one relaxation time, the current's spin polarisation is 22%, in favour of the minority spin.", "In this method it has few carriers, whose number rests on a slight overlap of the bands, so these figures are only rough.", "The remaining notes are on the crystal's structure and ground state.", "The magnetic order is undecided, since the lowest states are too close to rank with confidence.", "r²SCAN puts the filled 5f levels of neptunium too high and the empty ones too low, which can close a gap, and then makes its magnetic order unreliable. Such salts are usually insulators, so the real crystal may well have a gap."]}, "run_times": {"this_property": ["r²SCAN single point with band energies, 8 runs (12 atoms, 512 k-points, spin-polarised): from 35 s (bands at 320 k-points) to 2.0 min (bands at 633 k-points) on 16 vCPUs, summing to 8.6 min.", "BoltzTraP2, band interpolation and Boltzmann transport, 4 runs (12 atoms, 4 bands): from 3 s (200 irreducible k-points) to 14 s (1,267 irreducible k-points) on 4 vCPUs (AMD EPYC), summing to 26 s.", "Together these used 2.3 vCPU-hours."]}}